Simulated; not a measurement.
{"formula": "CaLaNS", "space_group": "R3m", "property": "infrared spectrum", "method": {"name": "r²SCAN, from the harmonic vibrations at Γ and the Born charges", "program": "dft", "known_error": "In our tests of r²SCAN on 200 measured infrared and Raman lines of 41 crystals, half of the frequencies were within 1.6% and nine in ten within 7%, soft ones worst, but no intensity was compared with a measurement."}, "notes": ["By symmetry, the optical modes are 3A1 + 3E, seen in both Raman and infrared spectra.", "Only a few kinds of bond are examined in naming a mode's motion, so it may also stretch others.", "The lines are at their harmonic, transverse frequencies. Stability away from Γ wasn't calculated. Intensities are areas, averaged over directions and for a mole of the formula as it's written. A relative one has the largest as 100. Brackets give the direction of the field that is absorbed. Only the main shares of the kinetic energy are given.", "The remaining notes are on the crystal's structure and ground state.", "The gap in r²SCAN is typically 20 to 30% too narrow, by our tests."], "values": {"infrared_active_lines": 6, "strongest_line_cm-1": 206, "its_intensity_km_per_mol": 1779, "total_intensity_km_per_mol": 4157, "highest_polar_longitudinal_frequency_cm-1": 469, "lines": [{"frequency_cm-1": 113, "symmetry": "E (⊥ c)", "relative_intensity": 0, "raman_active": true, "kinetic_energy": "Ca 52%, La 32%, S 16%"}, {"frequency_cm-1": 206, "symmetry": "E (⊥ c)", "relative_intensity": 100, "raman_active": true, "kinetic_energy": "S 55%, Ca 29%"}, {"frequency_cm-1": 230, "symmetry": "A1 (∥ c)", "relative_intensity": 26, "raman_active": true, "kinetic_energy": "S 65%, La 27%"}, {"frequency_cm-1": 256, "symmetry": "E (⊥ c)", "relative_intensity": 73, "raman_active": true, "kinetic_energy": "N 81%", "motion": "stretches La–N"}, {"frequency_cm-1": 262, "symmetry": "A1 (∥ c)", "relative_intensity": 19, "raman_active": true, "kinetic_energy": "Ca 80%"}, {"frequency_cm-1": 399, "symmetry": "A1 (∥ c)", "relative_intensity": 15, "raman_active": true, "kinetic_energy": "N 82%", "motion": "stretches La–N"}]}, "structure": {"cell": {"a": 3.855, "c": 19.351}, "sites": [["Ca", "3a", 0, 0, 0], ["La", "3a", 0, 0, 0.4754], ["N", "3a", 0, 0, 0.7494], ["S", "3a", 0, 0, 0.2471]], "relaxed_in": "r²SCAN", "starting_structure": "a calculated one from the Alexandria database"}, "ground_state": {"method": "r²SCAN", "program": "dft", "energy_above_hull_meV_per_atom": 65, "magnetic_order": "none"}, "notes_on_the_results": {"notes": ["The Born charges, as means over directions and each element's atoms, are 2.35 for Ca, 3.84 for La, −3.66 for N and −2.54 for S."]}, "run_times": {"this_property": ["r²SCAN DFPT Γ-point phonons, permittivity and Born charges with their ground state (4 atoms, 196 k-points, further k-points of its own for the field's response): 31 s on 4 vCPUs (Intel Xeon)."]}}